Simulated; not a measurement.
{"formula": "NH4CsCl2", "space_group": "I4_1/amd", "property": "band gap", "method": {"name": "HSE06, without phonons or spin–orbit coupling, but for the values that name the coupling", "program": "dft"}, "structure": {"origin_choice": 2, "cell": {"a": 6.744, "c": 13.73}, "sites": [["Cs", "4a", 0, 0.75, 0.125], ["N", "4b", 0, 0.25, 0.375], ["H", "16h", 0, 0.1255, 0.4176], ["Cl", "8e", 0, 0.25, 0.141]], "relaxed_in": "r²SCAN", "starting_structure": "a calculated one from the Alexandria database"}, "values": {"band_gap_eV": 5.83, "gap_type": "direct", "valence_top_at": "Γ", "conduction_bottom_at": "Γ", "least_direct_gap_eV": 5.83, "band_gap_with_spin_orbit_eV": 5.77}, "ground_state": {"method": "r²SCAN", "program": "dft", "energy_above_hull_meV_per_atom": 36, "band_gap_eV": 5.07, "magnetic_order": "none"}, "notes_on_the_results": {"notes": ["The gap with spin–orbit coupling is HSE06's, less the 0.06 eV that the coupling takes from the gap in r²SCAN on this structure."], "on_the_method": {"known_error": "In our tests on ten ionic halides to which it gave 4 to 6 eV, HSE06 was 1.1 to 2.6 eV narrower than the measured band gap."}}, "run_times": {"this_property": ["HSE06 single point with band energies (16 atoms, 16 k-points, bands at 2 k-points): 10 s on 16 vCPUs (Intel Xeon).", "r²SCAN+SOC single point with band energies (16 atoms, 32 k-points, with a search for the band edges over many further k-points): 15 s on 16 vCPUs (Intel Xeon).", "Together these used 6.7 vCPU-minutes.", "Of these, the runs added for a study of the band edges with spin–orbit coupling (methods run: r²SCAN+SOC) used 4.0 vCPU-minutes.", "A calculation may also rest on runs that weren't added for it."]}}